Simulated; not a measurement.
{"material": "amorphous SiO₂/largely crystalline HfO₂ with an oxide layer of 50% Pa and 50% Ta, at 3.6×10¹⁴ cations/cm²", "family": "thinner and thicker dipole layers between amorphous silica and largely crystalline hafnia", "design": {"dopant": "Ta", "codopant": "Pa", "share": 50, "cations": 4}, "added_cations_1e14_per_cm2": {"Pa": 1.81, "Ta": 1.81}, "method": "Learned potentials made this structure. NEP89 quenched the two films, and PET-MAD relaxed them, and then, with every mass set to 25 u, melted the middle of the stack at 5000 K, held it at 3200 K for 4.5 ps, cooled it to 1400 K in 9 ps and then to 100 K, and relaxed it. r²SCAN at 500 eV (PAW, Γ point, dipole correction) then relaxed it for up to 12 steps, towards 0.12 eV/Å. Atoms tagged 0 stayed where the potentials put them, and those tagged 2 moved as one body. The undoped stacks' and crystalline oxides' values were calculated beforehand in the DFT code, with the same PAW files. A threshold shift is the vacuum step of a blank, which is the same stack with a layer of HfO₂, less this stack's. The blank's layer has as many cations as this one. What HSE06 adds to the blank is taken from a blank with eight. No cell was tested for whether bonds still join the silica to the hafnia.", "check_against_measurements": "At this dose the method failed its check. With La, Al and Y, mean shifts from the blank were 0.165 V off, where predicting no shift gives 0.166, though the three came out in the measured order. From the stack with no layer, which wasn't the check's zero, they were 0.05 V off. The measured values were interpolated or scaled from other doses, and the other elements and quantities are unchecked at this one. No measured shift was compared for Pa. Measured with Ta alone, in other stacks: about +0.1 V from a cap of unknown dose (Sato et al., VLSI Symposium 2008).", "limits": "There is no silicon channel, gate metal or fixed charge, and the layer was put at the interface by hand. The potentials have no explicit long-range electrostatics. PET-MAD's energies favour large dipoles more than r²SCAN's do, so it probably exaggerates differences between layers. The slab's free faces can set its gap. The melt's height is fixed by an assumed volume for each oxide, which the added thickness mostly repeats.", "note": "This is one small glass. Its step scatters from glass to glass by 0.6 to 1.2 V, depending on the layer, so only the mean of many is a prediction. A state's shares are as the DFT code divides it among the atoms, and another division would give other shares.", "zero_of_the_shifts": "The blank only adds HfO₂ to HfO₂, which should shift nothing, yet its vacuum step lies 0.21 ± 0.05 V from that of the stack with no layer, for an unknown cause. So the zero of these shifts is unsure by about that much, and those from the blank were mostly more negative than the measured ones.", "threshold_shift_of_all_cells_V": {"mean": -0.216, "standard_error": 0.064, "cells": 125, "mean_from_the_stack_with_no_layer": -0.003}, "r2SCAN": {"vacuum_step_hafnia_less_silica_eV": -1.184, "slab_gap_eV": 3.464, "highest_filled_state_shares": {"Si": 0.0, "O": 0.95, "Hf": 0.04, "Pa": 0.0, "Ta": 0.0}, "lowest_empty_state_shares": {"Si": 0.0, "O": 0.11, "Hf": 0.01, "Pa": 0.87, "Ta": 0.0}, "threshold_shift_V": 0.582, "largest_force_left_eV_per_angstrom": 0.083, "dopants": {"Pa": {"effective_coordination_number": 5.56, "oxygen_bond_angstrom": 2.202, "share_of_its_oxygens_on_Si": 0.17, "share_of_its_oxygens_on_Hf": 0.83}, "Ta": {"effective_coordination_number": 4.76, "oxygen_bond_angstrom": 1.937, "share_of_its_oxygens_on_Si": 0.36, "share_of_its_oxygens_on_Hf": 0.64}}, "Si_O_Si_bridges": 44, "oxygens_on_one_Si": 8, "O_O_bonds": 0}, "structure_from_the_learned_potentials": {"cell_angstrom": [10.5, 10.5, 28.0], "elements": "Si Si O O O O O Si O O Si O O O Si O O O Si O O Si Si O O O O Si O O O O Si O Si O Si O Si O O O O O Si O Si Si Si O O Si Si O O O O O O Si O O O O O Si O Si Si O Si O O O O Hf O Hf Hf Hf O O O O O O Hf Hf Hf O O O Hf Hf Hf O O O O O Hf O O O O Hf Hf O O Hf O Hf O O O Hf Hf O O O Hf Hf O O Hf O Hf Hf O Hf O Hf O O O O O O O O O O O O O Pa Ta O O O O O Ta O O O O Pa", "tags": "00011101010000001100100100011011000111101101111110000000010110110001011022212212211211211212211211212222111122221212121212111122212211111111222211111111111111", "positions_angstrom": [[7.484, 8.54, 6.123], [7.099, 0.85, 6.112], [1.597, 6.34, 5.781], [5.138, 0.553, 12.006], [5.52, 4.841, 11.967], [7.891, 0.426, 11.611], [4.735, 9.194, 8.79], [1.205, 9.616, 12.826], [6.748, 2.186, 5.246], [9.878, 2.074, 11.145], [2.865, 2.581, 6.248], [6.34, 3.605, 7.356], [8.898, 7.745, 6.17], [1.711, 3.65, 5.812], [1.023, 4.974, 6.423], [5.766, 0.5, 7.012], [1.332, 6.349, 10.318], [9.157, 7.787, 16.934], [5.43, 6.338, 5.887], [4.28, 2.982, 5.608], [6.386, 2.553, 10.965], [6.027, 9.98, 8.262], [9.657, 0.68, 7.942], [1.592, 4.145, 17.486], [5.428, 6.012, 7.502], [2.886, 7.628, 7.738], [1.308, 4.886, 8.025], [4.64, 5.984, 12.691], [8.978, 7.888, 13.846], [9.919, 5.189, 6.231], [6.458, 0.336, 9.552], [3.578, 6.661, 11.662], [6.574, 5.019, 8.139], [10.076, 2.051, 8.736], [5.82, 3.424, 5.815], [1.616, 3.11, 10.049], [6.441, 0.939, 11.057], [3.206, 2.55, 12.558], [2.259, 7.392, 11.114], [6.456, 7.503, 5.457], [3.398, 1.274, 10.248], [10.003, 4.556, 9.795], [7.07, 8.876, 7.672], [9.404, 5.982, 18.89], [5.623, 3.936, 10.66], [6.571, 4.821, 9.7], [10.383, 4.156, 15.206], [3.554, 1.107, 11.882], [9.418, 0.488, 10.992], [3.097, 2.569, 7.848], [2.08, 8.963, 5.652], [1.762, 10.338, 6.482], [2.645, 7.499, 6.133], [8.332, 1.097, 7.132], [2.472, 10.2, 7.926], [7.482, 9.965, 5.312], [10.321, 6.966, 8.182], [2.588, 8.639, 10.135], [4.007, 6.961, 5.444], [0.465, 5.728, 9.131], [2.53, 10.49, 12.478], [2.395, 1.121, 5.728], [9.447, 10.369, 9.414], [4.202, 3.737, 9.907], [0.201, 0.15, 6.812], [9.241, 6.435, 7.06], [7.943, 5.784, 7.752], [0.006, 2.993, 9.949], [3.154, 8.936, 8.66], [10.424, 10.154, 11.968], [3.055, 2.672, 9.47], [5.884, 4.93, 5.159], [5.557, 4.19, 20.824], [5.559, 7.691, 20.818], [8.084, 0.697, 21.018], [0.03, 7.774, 18.692], [8.081, 7.695, 21.015], [4.3, 0.69, 22.402], [5.327, 0.72, 18.813], [9.55, 4.193, 22.413], [2.83, 7.687, 21.008], [4.092, 0.902, 17.102], [10.161, 5.248, 14.045], [0.31, 0.703, 20.82], [6.721, 5.851, 19.142], [9.954, 5.016, 16.593], [4.302, 4.188, 22.407], [7.858, 9.425, 17.46], [5.414, 0.5, 15.488], [5.59, 2.442, 22.781], [4.211, 1.883, 14.706], [0.306, 4.191, 20.83], [9.55, 7.694, 22.402], [7.99, 5.997, 17.328], [0.048, 4.284, 18.71], [3.151, 2.436, 22.836], [3.646, 3.88, 16.264], [3.822, 5.093, 13.783], [0.342, 9.445, 22.764], [6.843, 9.407, 15.406], [1.718, 9.441, 21.297], [0.308, 7.689, 20.82], [2.834, 0.694, 21.011], [3.151, 9.438, 22.822], [6.725, 9.524, 19.18], [0.003, 0.783, 18.596], [5.672, 4.069, 18.74], [4.226, 9.419, 18.761], [8.4, 5.948, 22.835], [9.554, 0.694, 22.405], [5.561, 0.701, 20.822], [1.714, 2.441, 21.31], [1.895, 6.202, 15.304], [5.59, 9.442, 22.769], [1.498, 6.109, 19.081], [6.966, 5.943, 21.307], [2.711, 2.472, 17.568], [8.082, 4.194, 21.027], [1.444, 0.859, 17.125], [3.152, 5.943, 22.833], [5.189, 7.542, 18.683], [6.969, 9.445, 21.305], [9.404, 9.499, 18.865], [1.339, 3.403, 14.875], [7.102, 7.662, 14.457], [6.684, 2.351, 19.27], [4.299, 7.688, 22.397], [1.714, 5.938, 21.309], [8.403, 9.444, 22.833], [2.593, 5.931, 17.261], [0.34, 5.945, 22.781], [6.966, 2.444, 21.312], [3.92, 9.592, 15.345], [9.47, 2.636, 18.31], [3.85, 7.561, 17.094], [7.47, 6.057, 15.418], [4.195, 2.606, 18.891], [4.26, 5.6, 18.503], [1.44, 9.46, 19.058], [7.178, 3.948, 17.253], [8.402, 2.443, 22.841], [5.59, 5.942, 22.774], [0.342, 2.44, 22.784], [2.83, 4.19, 21.024], [6.582, 0.689, 17.242], [2.738, 9.461, 17.001], [8.062, 2.256, 16.54], [9.063, 0.595, 16.952], [6.664, 7.648, 17.388], [1.404, 2.371, 19.219], [5.601, 7.115, 13.301], [6.945, 1.884, 15.135], [3.203, 3.419, 14.382], [1.416, 8.016, 12.37], [1.244, 7.742, 17.056], [9.341, 2.917, 15.347], [0.966, 9.343, 14.413], [0.216, 7.223, 14.761]]}, "structure_after_r2SCAN": {"cell_angstrom": [10.5, 10.5, 28.0], "elements": "Si Si O O O O O Si O O Si O O O Si O O O Si O O Si Si O O O O Si O O O O Si O Si O Si O Si O O O O O Si O Si Si Si O O Si Si O O O O O O Si O O O O O Si O Si Si O Si O O O O Hf O Hf Hf Hf O O O O O O Hf Hf Hf O O O Hf Hf Hf O O O O O Hf O O O O Hf Hf O O Hf O Hf O O O Hf Hf O O O Hf Hf O O Hf O Hf Hf O Hf O Hf O O O O O O O O O O O O O Pa Ta O O O O O Ta O O O O Pa", "tags": "00011101010000001100100100011011000111101101111110000000010110110001011022212212211211211212211211212222111122221212121212111122212211111111222211111111111111", "positions_angstrom": [[7.484, 8.54, 6.123], [7.099, 0.85, 6.112], [1.597, 6.34, 5.781], [5.182, 0.548, 12.015], [5.568, 4.766, 11.94], [7.944, 0.372, 11.611], [4.735, 9.194, 8.79], [1.278, 9.578, 12.806], [6.748, 2.186, 5.246], [9.931, 2.032, 11.152], [2.865, 2.581, 6.248], [6.34, 3.605, 7.356], [8.898, 7.745, 6.17], [1.711, 3.65, 5.812], [1.023, 4.974, 6.423], [5.766, 0.5, 7.012], [1.276, 6.348, 10.321], [9.09, 7.68, 16.509], [5.43, 6.338, 5.887], [4.28, 2.982, 5.608], [6.465, 2.512, 10.931], [6.027, 9.98, 8.262], [9.657, 0.68, 7.942], [1.479, 4.02, 17.134], [5.428, 6.012, 7.502], [2.886, 7.628, 7.738], [1.308, 4.886, 8.025], [4.687, 5.989, 12.502], [9.053, 7.828, 13.479], [9.919, 5.189, 6.231], [6.488, 0.304, 9.557], [3.607, 6.566, 11.437], [6.574, 5.019, 8.139], [10.076, 2.051, 8.736], [5.82, 3.424, 5.815], [1.645, 3.078, 10.041], [6.505, 0.906, 11.056], [3.245, 2.578, 12.39], [2.273, 7.361, 11.052], [6.456, 7.503, 5.457], [3.443, 1.214, 10.188], [10.011, 4.524, 9.799], [7.07, 8.876, 7.672], [9.271, 5.871, 18.461], [5.68, 3.877, 10.628], [6.603, 4.807, 9.692], [10.362, 4.017, 14.823], [3.593, 1.09, 11.817], [9.474, 0.449, 10.991], [3.097, 2.569, 7.848], [2.08, 8.963, 5.652], [1.762, 10.338, 6.482], [2.645, 7.499, 6.133], [8.332, 1.097, 7.132], [2.472, 10.2, 7.926], [7.482, 9.965, 5.312], [10.321, 6.966, 8.182], [2.568, 8.647, 10.122], [4.007, 6.961, 5.444], [0.442, 5.711, 9.126], [2.574, 10.496, 12.454], [2.395, 1.121, 5.728], [9.477, 10.351, 9.407], [4.26, 3.676, 9.878], [0.201, 0.15, 6.812], [9.241, 6.435, 7.06], [7.943, 5.784, 7.752], [0.033, 2.969, 9.956], [3.154, 8.936, 8.66], [10.498, 10.104, 11.937], [3.085, 2.64, 9.46], [5.884, 4.93, 5.159], [5.412, 4.066, 20.407], [5.414, 7.566, 20.401], [7.939, 0.573, 20.602], [-0.075, 7.663, 18.286], [7.936, 7.571, 20.598], [4.155, 0.566, 21.985], [5.193, 0.602, 18.397], [9.405, 4.069, 21.996], [2.685, 7.563, 20.592], [3.954, 0.746, 16.705], [10.17, 5.105, 13.651], [0.165, 0.579, 20.403], [6.603, 5.722, 18.706], [9.892, 4.926, 16.172], [4.157, 4.064, 21.99], [7.76, 9.318, 17.058], [5.374, 0.435, 15.085], [5.445, 2.318, 22.364], [4.251, 1.994, 14.53], [0.161, 4.066, 20.414], [9.405, 7.569, 21.985], [7.876, 5.865, 16.908], [-0.086, 4.174, 18.314], [3.006, 2.312, 22.419], [3.623, 3.917, 16.07], [3.884, 5.199, 13.669], [0.197, 9.321, 22.348], [6.874, 9.36, 15.032], [1.574, 9.317, 20.88], [0.163, 7.565, 20.403], [2.689, 0.569, 20.594], [3.006, 9.314, 22.406], [6.566, 9.379, 18.747], [-0.087, 0.624, 18.192], [5.527, 3.957, 18.309], [4.08, 9.3, 18.304], [8.256, 5.824, 22.418], [9.409, 0.57, 21.988], [5.416, 0.576, 20.405], [1.569, 2.316, 20.893], [1.797, 5.99, 14.978], [5.445, 9.317, 22.352], [1.356, 5.975, 18.704], [6.821, 5.819, 20.89], [2.581, 2.341, 17.185], [7.937, 4.07, 20.61], [1.349, 0.722, 16.728], [3.007, 5.819, 22.416], [5.099, 7.458, 18.261], [6.824, 9.321, 20.888], [9.261, 9.362, 18.483], [1.356, 3.277, 14.593], [7.169, 7.637, 14.084], [6.544, 2.253, 18.846], [4.154, 7.564, 21.98], [1.569, 5.814, 20.892], [8.258, 9.32, 22.416], [2.532, 5.794, 16.94], [0.196, 5.821, 22.364], [6.821, 2.32, 20.895], [3.962, 9.493, 14.918], [9.363, 2.516, 17.899], [3.756, 7.438, 16.684], [7.506, 5.983, 14.96], [4.06, 2.473, 18.5], [4.141, 5.543, 18.222], [1.286, 9.353, 18.635], [7.084, 3.84, 16.814], [8.257, 2.319, 22.424], [5.445, 5.818, 22.357], [0.197, 2.316, 22.367], [2.686, 4.065, 20.607], [6.486, 0.612, 16.848], [2.657, 9.342, 16.509], [8.015, 2.135, 16.136], [8.982, 0.46, 16.557], [6.578, 7.521, 16.936], [1.287, 2.216, 18.81], [5.641, 7.198, 12.939], [6.964, 1.736, 14.69], [3.218, 3.502, 14.158], [1.512, 7.979, 12.356], [1.18, 7.604, 16.685], [9.341, 2.771, 14.97], [1.065, 9.271, 14.392], [0.125, 7.037, 14.536]]}, "run_times": ["melt and quench of 2 cells with the learned potential PET-MAD, 64 runs (158 atoms): 1,996 to 6,061 s each on 4 vCPUs (AMD EPYC, Intel Xeon).", "r²SCAN relaxation, 128 runs (158 atoms): 222 to 3,724 s each on 16 vCPUs (AMD EPYC, Intel Xeon).", "HSE06 single point, 4 runs (158 atoms): 370 to 707 s each on 16 vCPUs (AMD EPYC, Intel Xeon)."]}